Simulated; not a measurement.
{"formula": "Sr2Au4GaSn3", "space_group": "P-4m2", "property": "Mössbauer parameters", "of": {"nucleus": "197Au"}, "method": {"name": "r²SCAN", "program": "dft", "known_error": "Those of linear gold(I) were 11 to 38% too small, and those of square-planar gold(III) up to 1.9 mm/s off, most of all where the measured one is near zero."}, "notes": ["Spin–orbit coupling is left out, which can move the gradients at and beside Au and Sn. In our tests it moved some heavy elements' by next to nothing, and Bi's in Bi₂Se₃ by over half.", "The line was fitted to shifts from −1.47 to +2.45 mm/s, so one outside that range may be further off."], "caution": "Some of these results are doubtful; see the notes after them.", "values": {"sites": {"Au1": {"isomer_shift_mm_per_s": null, "quadrupole_splitting_mm_per_s": -0.73, "Vzz_1e21_V_per_m2": -6.86, "asymmetry": 0, "Vzz_axis": "along c"}, "Au2": {"isomer_shift_mm_per_s": null, "quadrupole_splitting_mm_per_s": -0.68, "Vzz_1e21_V_per_m2": -6.4, "asymmetry": 0, "Vzz_axis": "along c"}, "Au3": {"isomer_shift_mm_per_s": null, "quadrupole_splitting_mm_per_s": 0.56, "Vzz_1e21_V_per_m2": 5.25, "asymmetry": 0.28, "Vzz_axis": "at right angles to c"}}}, "structure": {"cell": {"a": 4.65, "c": 11.182}, "sites": [["Sr", "2g", 0, 0.5, 0.2471], ["Au", "1a", 0, 0, 0], ["Au", "1b", 0.5, 0.5, 0], ["Au", "2g", 0, 0.5, 0.6263], ["Ga", "1c", 0.5, 0.5, 0.5], ["Sn", "1d", 0, 0, 0.5], ["Sn", "2g", 0, 0.5, 0.8669]], "relaxed_in": "r²SCAN", "starting_structure": "a calculated one from the Alexandria database"}, "ground_state": {"method": "r²SCAN", "program": "dft", "energy_above_hull_meV_per_atom": 9, "magnetic_order": "none"}, "notes_on_the_results": {"notes": ["The parameters are for atoms at rest. Velocities are for the γ ray of 77.3 keV. The splitting has the sign of eQVzz, for the ground level's tabulated quadrupole moment Q of +547 mb (Stone, IAEA, INDC(NDS)-0833, 2021). A site's number counts its element's sites in the structure's order.", "At Au1 the isomer shift comes out as +2.49 mm/s.", "At Au2 the isomer shift comes out as +2.50 mm/s.", "At Au2, a coarser mesh of k-points changes the quadrupole splitting by 0.05 mm/s.", "At Au3 the isomer shift comes out as +3.88 mm/s.", "By Löwdin's projections in the DFT code, Au1's d orbitals hold 9.66 electrons, and dxy + dx²−y² − (dxz + dyz)/2 − dz² is +0.02, with z along the axis of Vzz; Au2's d orbitals hold 9.66 electrons, and dxy + dx²−y² − (dxz + dyz)/2 − dz² is +0.02, with z along the axis of Vzz; Au3's d orbitals hold 9.59 electrons, and dxy + dx²−y² − (dxz + dyz)/2 − dz² is 0.00, with z along the axis of Vzz. These counts move charge from anions to cations, so they compare only between sites with like neighbours, and to about 0.03 electron. A positive imbalance makes Vzz more positive, but uneven p orbitals, which aren't counted, often outweigh it.", "The isomer shift is against a source in Pt, from the density at the nucleus by a straight line that is fitted to the measured shifts of 12 sites. It misses those by nearly a fifth of their range, so the shift isn't given as a value."]}, "run_times": {"this_property": ["r²SCAN single point with electric field gradients (10 atoms, 1,620 k-points): 3.9 min on 4 vCPUs (Intel Xeon).", "r²SCAN single point with electric field gradients on a coarser k-mesh as a check (10 atoms, 768 k-points): 2.1 min on 4 vCPUs (Intel Xeon).", "r²SCAN single point (10 atoms, 384 k-points): 50 s on 4 vCPUs (AMD EPYC).", "Together these used 28 vCPU-minutes."]}}